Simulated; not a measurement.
{"formula": "La3MgN3", "space_group": "P4/mmm", "property": "magnetic ground state among collinear orders", "method": {"name": "r²SCAN", "program": "dft", "known_error": "On metals with no moment on V to Ni or in an f shell in our tests, it told rightly whether a magnet has a net moment or is an antiferromagnet in 4 of 7, gave moments to 7 of 18 that have no magnetic order, and made weak magnets' moments several times too large. Its competing phases and elements may have used any of our builds. Put on one zero, their energies agreed within 0.13 meV per atom in nine of ten, but about one magnetic run in fifty ended in another state."}, "notes": ["This is the lowest state found from two collinear starts."], "values": {"magnetic_order": "ferromagnetic", "kind_of_order_is_decided_in_this_method": false, "net_moment_μB_per_formula_unit": 0.25, "magnetisation_T": 0.022}, "structure": {"cell": {"a": 3.747, "c": 9.614}, "sites": [["La", "1a", 0, 0, 0], ["La", "2h", 0.5, 0.5, 0.2679], ["Mg", "1b", 0, 0, 0.5], ["N", "1c", 0.5, 0.5, 0], ["N", "2g", 0, 0, 0.2699]], "relaxed_in": "r²SCAN", "starting_structure": "a calculated one from the Alexandria database"}, "ground_state": {"method": "r²SCAN", "program": "dft", "energy_above_hull_meV_per_atom": 61}, "notes_on_the_results": {"notes": ["The polarisation is averaged over about 0.1 eV, and is negative since it favours the minority spin.", "The magnetic order is undecided, since no order with opposed spins was tried. The values are for parallel spins. The pairs that N bridges at over 140° are La–N–La at 5.15 Å (180°) and 5.30 Å (179°). The moment lies between the atoms. DFT often gives a metal weak moments that the real one lacks, so this one's may not be real."]}}